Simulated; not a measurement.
{"material": "amorphous Ta₀.₉Al₀.₁O₁.₇₅N₀.₄₄ on Si", "family": "amorphous insulators on silicon, germanium and other cubic channels", "design": {"channel": "Si", "host": "Ta", "guest": "Al", "share": 0.1, "nitrogen": 0.2}, "what": "one cell of amorphous Ta₀.₉Al₀.₁O₁.₇₅N₀.₄₄", "formula": "Al3Ta29N14O56", "method": "Quenched from the melt with the learned potential PET-MAD, which also gave the vibrations, and relaxed with its cell in r²SCAN (our DFT code). The gap with vibrations is from one snapshot, so its difference from the gap at rest is noisy. A gap is at Γ. It passes over one filled level for every 20 anions, and up to as many empty ones that are spread over fewer than ten atoms. The optical permittivity is from r²SCAN in VASP.", "check_against_measurements": {"summary": "This method failed its check, against internal photoemission from one group on 12 channels and photoemission from seven groups on silicon. Between channels, a change in the insulator's conduction edge over the channel's valence edge was 0.68 eV off (root mean square), where 0.5 was allowed and predicting no change gives 0.70. A change of insulator was 0.69 eV off for electrons, against 0.64, and 0.87 for holes, against 0.92. Without silica, both were about twice as far off as predicting no change. Against internal photoemission, the conduction edges of insulators other than silica lay 0.5 eV too low on silicon, on average, and 0.5 eV too high on germanium. Barriers for holes were 0.7 eV too high on average, and Al₂O₃'s and HfO₂'s on silicon 0.9 to 2.3 eV too high. Nine of the alloy channels weren't compared, SiGe among them. The channel's gap, which the barrier for electrons subtracts, is unchecked, as are the density, the permittivity and the bonds.", "properties": {}}, "caveats": ["By our own rule, a cell is partly crystallised if its cations' strongest Bragg peak is over half a perfect crystal's. Glassy ones have 0.15 to 0.4 of it, and some lie between.", "The hybrid's gaps of these glasses can miss those of real films by about 2 eV either way. Silica's is 9.9 eV against a measured 8.9 (Afanas'ev and Stesmans, 2000)."], "quench_ps": 14.1, "partly_crystallised": false, "density_g_cm3": 7.261, "optical_permittivity_zz": 4.48, "gap_ev": {"r2scan": 3.185, "hse06": 4.025, "dielectric_dependent_pbe0": 4.565, "dielectric_dependent_pbe0_with_vibrations": 4.28}, "cations": {"Al": {"anions_around": 4.333, "median_bond_angstrom": 1.777}, "Ta": {"anions_around": 5.552, "median_bond_angstrom": 1.975}}, "largest_force_left_ev_angstrom": 0.028, "structure_from_learned_potential": {"lattice_angstrom": [[11.377, 0.0, 0.0], [0.0, 11.377, 0.0], [0.0, 0.0, 11.377]], "sites_fractional": [["O", 0.922, 0.1563, 0.0075], ["Ta", 0.4265, 0.8221, 0.1013], ["Ta", 0.4555, 0.9999, 0.5359], ["O", 0.4719, 0.5765, 0.8073], ["Ta", 0.2625, 0.7658, 0.5279], ["O", 0.2841, 0.3133, 0.3926], ["O", 0.667, 0.7736, 0.6279], ["Ta", 0.6643, 0.9239, 0.9668], ["O", 0.1043, 0.5664, 0.7342], ["O", 0.6818, 0.3207, 0.5978], ["Ta", 0.6051, 0.454, 0.5177], ["O", 0.2138, 0.8898, 0.6352], ["O", 0.7035, 0.2886, 0.096], ["O", 0.8001, 0.7813, 0.0534], ["O", 0.343, 0.4253, 0.0103], ["Ta", 0.1265, 0.3949, 0.7226], ["O", 0.2214, 0.1679, 0.0284], ["N", 0.2875, 0.4142, 0.7892], ["Ta", 0.9407, 0.5998, 0.7475], ["N", 0.9079, 0.6814, 0.327], ["O", 0.9272, 0.6082, 0.572], ["Ta", 0.8877, 0.0463, 0.139], ["O", 0.414, 0.2081, 0.8846], ["O", 0.0502, 0.0035, 0.1152], ["N", 0.9146, 0.4023, 0.016], ["O", 0.6534, 0.7653, 0.3103], ["O", 0.4471, 0.1485, 0.4314], ["O", 0.7306, 0.0147, 0.0999], ["O", 0.9466, 0.3763, 0.5054], ["O", 0.8793, 0.891, 0.2421], ["Ta", 0.2219, 0.4751, 0.3916], ["Ta", 0.783, 0.7359, 0.2185], ["Ta", 0.4417, 0.0345, 0.825], ["N", 0.5995, 0.0806, 0.9084], ["O", 0.5919, 0.8194, 0.0795], ["O", 0.5586, 0.3775, 0.9331], ["O", 0.8843, 0.3817, 0.288], ["Ta", 0.9021, 0.5355, 0.4309], ["O", 0.459, 0.9138, 0.9381], ["Ta", 0.4361, 0.566, 0.2596], ["O", 0.066, 0.9254, 0.9001], ["O", 0.9057, 0.6175, 0.9051], ["N", 0.111, 0.2947, 0.8674], ["O", 0.4729, 0.9313, 0.694], ["O", 0.8266, 0.9502, 0.9057], ["Ta", 0.2801, 0.2958, 0.9319], ["Ta", 0.3761, 0.5027, 0.677], ["O", 0.1854, 0.239, 0.6434], ["O", 0.2909, 0.4913, 0.2361], ["Ta", 0.9425, 0.2869, 0.9029], ["Ta", 0.5735, 0.2263, 0.0043], ["O", 0.2601, 0.0952, 0.2547], ["Ta", 0.627, 0.6621, 0.7594], ["Ta", 0.8094, 0.4099, 0.1399], ["N", 0.7708, 0.5728, 0.1447], ["Ta", 0.199, 0.0514, 0.6795], ["O", 0.6445, 0.6016, 0.9311], ["O", 0.5512, 0.5769, 0.6146], ["Ta", 0.9734, 0.8337, 0.3869], ["O", 0.8547, 0.8779, 0.4909], ["N", 0.4725, 0.2051, 0.1307], ["N", 0.4294, 0.731, 0.25], ["N", 0.2644, 0.0342, 0.8363], ["N", 0.5961, 0.9447, 0.4544], ["Ta", 0.7526, 0.181, 0.6484], ["Ta", 0.329, 0.2571, 0.5427], ["O", 0.7607, 0.5798, 0.7314], ["O", 0.1064, 0.7603, 0.4621], ["Al", 0.5165, 0.8459, 0.3397], ["O", 0.8749, 0.1503, 0.2611], ["Ta", 0.9398, 0.9296, 0.7914], ["Ta", 0.4215, 0.11, 0.2583], ["O", 0.5344, 0.5137, 0.1383], ["Al", 0.7834, 0.6384, 0.9943], ["Ta", 0.1737, 0.0067, 0.0025], ["Ta", 0.9267, 0.2527, 0.3984], ["O", 0.8214, 0.2252, 0.7921], ["O", 0.0667, 0.9648, 0.3594], ["N", 0.4457, 0.3692, 0.5903], ["O", 0.6542, 0.8061, 0.8424], ["Ta", 0.484, 0.5256, 0.9777], ["O", 0.2972, 0.6194, 0.4226], ["N", 0.3824, 0.863, 0.4593], ["Ta", 0.7136, 0.9156, 0.5713], ["N", 0.7377, 0.5059, 0.4378], ["N", 0.4706, 0.9582, 0.224], ["O", 0.0768, 0.2048, 0.3875], ["O", 0.2472, 0.0769, 0.5043], ["Al", 0.1647, 0.0787, 0.3715], ["O", 0.9541, 0.415, 0.7595], ["O", 0.3181, 0.6588, 0.6426], ["O", 0.8435, 0.1586, 0.5101], ["O", 0.8149, 0.0026, 0.6839], ["O", 0.4042, 0.671, 0.0193], ["O", 0.3864, 0.1251, 0.6571], ["O", 0.9428, 0.7777, 0.7347], ["O", 0.0695, 0.5015, 0.3629], ["O", 0.5022, 0.4815, 0.3851], ["O", 0.0378, 0.0496, 0.708], ["O", 0.2723, 0.8973, 0.0692], ["O", 0.6241, 0.0809, 0.6238], ["O", 0.2269, 0.4427, 0.5694]]}, "structure_after_r2scan": {"lattice_angstrom": [[11.607, 0.013, 0.055], [0.013, 11.03, 0.024], [0.055, 0.024, 11.469]], "sites_fractional": [["O", 0.9243, 0.152, 0.9882], ["Ta", 0.41, 0.822, 0.1192], ["Ta", 0.4667, 0.9981, 0.5483], ["O", 0.4759, 0.5775, 0.8123], ["Ta", 0.262, 0.7744, 0.5367], ["O", 0.2891, 0.3169, 0.3953], ["O", 0.6807, 0.7722, 0.6284], ["Ta", 0.6799, 0.9168, 0.9685], ["O", 0.1049, 0.5779, 0.7404], ["O", 0.6794, 0.3231, 0.5741], ["Ta", 0.5991, 0.4636, 0.5037], ["O", 0.2101, 0.8977, 0.6503], ["O", 0.7036, 0.2783, 0.0956], ["O", 0.7733, 0.7785, 0.0592], ["O", 0.3503, 0.4087, 0.0049], ["Ta", 0.1368, 0.4037, 0.7299], ["O", 0.2285, 0.157, 0.041], ["N", 0.2969, 0.4085, 0.7869], ["Ta", 0.9409, 0.6014, 0.7464], ["N", 0.9179, 0.6771, 0.3272], ["O", 0.9259, 0.602, 0.5739], ["Ta", 0.8994, 0.0373, 0.1196], ["O", 0.429, 0.2083, 0.894], ["O", 0.0577, 0.9982, 0.0913], ["N", 0.9075, 0.4009, 0.0066], ["O", 0.662, 0.7718, 0.3041], ["O", 0.4457, 0.1471, 0.439], ["O", 0.7361, 0.0204, 0.0942], ["O", 0.9144, 0.3618, 0.5025], ["O", 0.8895, 0.883, 0.2254], ["Ta", 0.2195, 0.4815, 0.3943], ["Ta", 0.7905, 0.7274, 0.2234], ["Ta", 0.4291, 0.0386, 0.8296], ["N", 0.5848, 0.0552, 0.9129], ["O", 0.5549, 0.8396, 0.0414], ["O", 0.5703, 0.3662, 0.9328], ["O", 0.8806, 0.3804, 0.287], ["Ta", 0.896, 0.5295, 0.4341], ["O", 0.3699, 0.9374, 0.9491], ["Ta", 0.4365, 0.562, 0.2348], ["O", 0.0905, 0.9175, 0.883], ["O", 0.8971, 0.626, 0.9012], ["N", 0.1128, 0.3044, 0.8735], ["O", 0.4707, 0.9283, 0.7065], ["O", 0.8538, 0.9401, 0.922], ["Ta", 0.2767, 0.2761, 0.9306], ["Ta", 0.383, 0.5072, 0.679], ["O", 0.1771, 0.25, 0.6396], ["O", 0.2843, 0.5009, 0.2404], ["Ta", 0.9416, 0.2895, 0.8908], ["Ta", 0.574, 0.2099, 0.0114], ["O", 0.2634, 0.0984, 0.2624], ["Ta", 0.6343, 0.6575, 0.7591], ["Ta", 0.8106, 0.3986, 0.1369], ["N", 0.7741, 0.5658, 0.143], ["Ta", 0.1871, 0.0647, 0.6786], ["O", 0.644, 0.5976, 0.93], ["O", 0.5516, 0.5819, 0.6148], ["Ta", 0.981, 0.8363, 0.3809], ["O", 0.8603, 0.8781, 0.4813], ["N", 0.4767, 0.2019, 0.1394], ["N", 0.4403, 0.7283, 0.2663], ["N", 0.2526, 0.0855, 0.8329], ["N", 0.6017, 0.9428, 0.462], ["Ta", 0.7562, 0.1892, 0.6359], ["Ta", 0.3272, 0.2644, 0.5465], ["O", 0.7624, 0.5689, 0.7313], ["O", 0.1047, 0.7825, 0.4725], ["Al", 0.5256, 0.8454, 0.3473], ["O", 0.8901, 0.1496, 0.2387], ["Ta", 0.9505, 0.932, 0.7937], ["Ta", 0.4198, 0.1104, 0.2696], ["O", 0.5468, 0.4899, 0.1317], ["Al", 0.7777, 0.6327, 0.9939], ["Ta", 0.194, 0.9901, 0.9944], ["Ta", 0.9206, 0.2398, 0.3881], ["O", 0.8158, 0.2353, 0.7807], ["O", 0.0592, 0.9805, 0.3466], ["N", 0.449, 0.3749, 0.5853], ["O", 0.6731, 0.805, 0.8388], ["Ta", 0.49, 0.5078, 0.9762], ["O", 0.276, 0.6356, 0.4302], ["N", 0.3847, 0.8694, 0.4716], ["Ta", 0.7282, 0.9171, 0.571], ["N", 0.7317, 0.525, 0.4325], ["N", 0.467, 0.9532, 0.2319], ["O", 0.0741, 0.2196, 0.3849], ["O", 0.2327, 0.0881, 0.5073], ["Al", 0.1613, 0.09, 0.3724], ["O", 0.9613, 0.4152, 0.7522], ["O", 0.3233, 0.6678, 0.6492], ["O", 0.8357, 0.1365, 0.4959], ["O", 0.8193, 0.9978, 0.6915], ["O", 0.4052, 0.6475, 0.0608], ["O", 0.3844, 0.1283, 0.6572], ["O", 0.9485, 0.7808, 0.7265], ["O", 0.0663, 0.4905, 0.3805], ["O", 0.4996, 0.4873, 0.3712], ["O", 0.0287, 0.0682, 0.7112], ["O", 0.251, 0.87, 0.1062], ["O", 0.6324, 0.0815, 0.6303], ["O", 0.2375, 0.4496, 0.5723]]}, "run_times": ["r²SCAN and HSE06 on the channel's crystal in our DFT code (8 atoms): 26 s on 16 vCPUs (Intel Xeon).", "melt, quench and vibrations of the glass with PET-MAD, 6 runs (102 atoms): 2,300 to 2,448 s each on 4 vCPUs (AMD EPYC).", "r²SCAN relaxation of the glass in our DFT code, 6 runs (102 atoms): 252 to 1,337 s each on 16 vCPUs (AMD EPYC, Intel Xeon).", "levels of the glass in our DFT code, once with HSE06 and twice with dielectric-dependent PBE0, 6 runs (102 atoms): 304 to 1,390 s each on 16 vCPUs (AMD EPYC, Intel Xeon).", "melt and quench of the insulator on the channel with PET-MAD, 10 runs (220 atoms): 478 to 1,344 s each on 16 vCPUs (AMD EPYC, Intel Xeon).", "r²SCAN relaxation of the stack in our DFT code, 10 runs (220 atoms): 142 to 582 s each on 16 vCPUs (AMD EPYC, Intel Xeon)."]}